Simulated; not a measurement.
{"formula": "KUAu2Sb2", "space_group": "P-3m1", "property": "Bader charges", "method": {"name": "r²SCAN+rVV10, with Bader's analysis of the density", "program": "our DFT code", "known_error": "In our tests on over 100 crystals, our DFT code's and VASP's mean charges of an element differed by 0.01 e in the median, and by about 0.3 e at most, in perchlorates, where our DFT code's match a calculation with all the electrons."}, "notes": ["A Bader charge is not an oxidation state: in a salt it's usually smaller, and in an alloy it also counts how the atoms share the space.", "Our own script averages the atoms' charges, and gives any maximum of the density on a bond between two like atoms of a non-metal or metalloid to those atoms.", "Electrons between the atoms, as in an electride, count as an atom's unless the density has a maximum there.", "The values leave out spin–orbit coupling.", "The remaining notes are on the crystal's structure and ground state.", "A partly filled 5f shell has several states in r²SCAN, and a calculation can end in one that is up to 0.1 eV per atom above the lowest, with another gap and another ranking of the magnetic orders. In our tests, r²SCAN's volumes for metals with moments on uranium ran from 4% too small to 7% too large.", "DFT can miss strong correlation in the 5f bands of uranium, so the real states at the Fermi level may be quite different.", "r²SCAN+rVV10 can give a metal moments that are too large, or that the real one lacks, and can choose the wrong order."], "caution": "The crystal's structure or ground state is in some doubt; see the notes after the results.", "structure": {"cell": {"a": 4.629, "c": 9.076}, "sites": [["K", "1a", 0, 0, 0], ["U", "1b", 0, 0, 0.5], ["Au", "2d", "1/3", "2/3", 0.3188], ["Sb", "2d", "1/3", "2/3", 0.7346]], "relaxed_in": "r²SCAN+rVV10", "starting_structure": "a calculated one from the Alexandria database"}, "values": {"mean_charges_e": {"K": 0.78, "U": 1.71, "Au": -0.91, "Sb": -0.34}, "mean_basin_volumes_Å3": {"K": 22.4, "U": 21.8, "Au": 27.9, "Sb": 34.2}}, "ground_state": {"method": "r²SCAN+rVV10", "program": "our DFT code", "energy_above_hull_meV_per_atom": 0, "magnetic_order": "antiferromagnetic"}, "notes_on_the_results": {"notes": ["The remaining notes are on the crystal's structure and ground state.", "The ground state's moments on uranium are the spins alone, without the orbital moments that spin–orbit coupling brings. The real moments on uranium, and their order, may be quite different, and in many such metals they vanish.", "In its magnetic order, a distortion strains the crystal by up to 0.2%, which is averaged out in the structure that is given.", "Spin–orbit coupling takes the ground state's density of states at the Fermi level from 0.19 to 0.25 per eV per atom."]}, "run_times": {"this_property": ["Our DFT code, r²SCAN+rVV10 single point with Bader charges (12 atoms, 252 k-points, spin-polarised): 1.7 min on 16 vCPUs (Intel Xeon)."]}}